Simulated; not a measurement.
{"formula": "MgS", "space_group": "Fm-3m", "property": "the electronic and static permittivities, Born charges and optical vibrations at Γ", "method": {"name": "the dielectric response, starting from the crystal as relaxed in PBE0", "program": "our DFT code", "run_in": "PBE0", "as_run": ["Our DFT code calculated the response to a field and the vibrations at Γ by perturbation theory in PBE0, for the relaxed crystal."], "by_quantity": ["birefringence: PBE0, of the electrons alone, at long wavelengths; in size", "refractive index: PBE0, of the electrons alone, at long wavelengths"], "in_general": "Perturbation theory gives the electronic permittivity and, except in most magnets, the Born charges. Where it can't take the ground state's functional, another stands in. Harmonic vibrations give the ions' part. Against measurements, r²SCAN's electronic permittivity was typically 5% off (HSE06's 2%), at worst 31% high or 66% low, and the top frequency 3%. Across 120 crystals, r²SCAN's static permittivity was typically 4% off below 20, and 21% above. Our DFT code gives the electrons' response and force constants. A repeat uses VASP. Our own scripts take slopes where runs give only forces or Berry phases, impose symmetry and sum rules, find the modes, and apply Gonze and Lee's formulas."}, "notes": ["Our DFT code calculated the response to a field and the vibrations at Γ by perturbation theory in PBE0, for the relaxed crystal."], "structure": {"cell": {"a": 5.197}, "sites": [["Mg", "4a", 0, 0, 0], ["S", "4b", 0.5, 0.5, 0.5]], "relaxed_in": "PBE0", "starting_structure": "a measured one from the Crystallography Open Database"}, "values": {"electronic_permittivity": 4.9, "static_permittivity": 15.1, "refractive_index": 2.213, "birefringence": 0, "lowest_optical_vibration_at_Γ_in_cm⁻¹": 233, "highest_vibration_at_Γ_without_the_longitudinal_shift_in_cm⁻¹": 233, "highest_vibration_at_Γ_with_the_longitudinal_shift_in_cm⁻¹": 408}, "notes_on_the_results": {"notes": ["Electronic permittivity ε∞, with the ions held: 4.90. Well below the gap and above the vibrations, the mean gives a refractive index of 2.213.", "Born charges in e, as means over directions: Mg +2.33, S −2.33.", "Static permittivity, with the ions free and the cell held: 15.1. The ions' part comes from the vibration at 233 cm⁻¹, whose kinetic energy is 57% Mg and 43% S.", "Optical vibrations at Γ, without the longitudinal shift, in cm⁻¹: 233* (×3). Those marked * are infrared-active. With the field that a long polar wave brings, the highest frequency in any direction is 408 cm⁻¹."]}, "run_times": {"this_calculation": ["Our DFT code, PBE0 DFPT Γ-point phonons with their ground state (2 atoms, 6×6×6 k-mesh): 25 s on 16 vCPUs (Intel Xeon).", "Our DFT code, PBE0 single point (2 atoms, 4×4×4 k-mesh): 2 s on 16 vCPUs (Intel Xeon).", "Our DFT code, PBE0 DFPT permittivity and Born charges with their ground state, 2 runs (2 atoms): 6 s (4×4×4 k-mesh) and 27 s (7×7×7 k-mesh) on 16 vCPUs (Intel Xeon).", "Together these used 16 vCPU-minutes."]}}